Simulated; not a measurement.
{"formula": "Pd(SO4)2", "space_group": "C2/m", "property": "band gap", "method": {"name": "HSE06, without phonons or spin–orbit coupling, but for the values that name the coupling", "program": "dft", "known_error": "We have no test on such crystals, and in our tests on nine compounds of Pd, Pt or Ir without moments, none an oxide, fluoride or chloride, HSE06 missed the measured gap by 0.3 eV on average, either way."}, "notes": ["If this gap lies between the filled and the empty d levels of Pd, excitations within that shell can absorb light far below it.", "HSE06's band edges were sought on its k-mesh, at points where the ground state's bands lie at or near their edges, and where its own levels pointed to a narrower gap. So a place that symmetry doesn't fix is usually taken from those bands, and is only rough.", "Coordinates of k are in the reciprocal axes of the conventional cell."], "caution": "The crystal's structure or ground state is in some doubt; see the notes after the results.", "structure": {"cell": {"a": 9.518, "b": 6.59, "c": 4.55, "beta": 100.8}, "sites": [["Pd", "2a", 0, 0, 0], ["S", "4i", 0.1966, 0, 0.6576], ["O", "4i", 0.1748, 0, 0.321], ["O", "4i", 0.3467, 0, 0.7636], ["O", "8j", 0.115, 0.1754, 0.7654]], "relaxed_in": "r²SCAN+rVV10", "starting_structure": "a calculated one from the Alexandria database"}, "values": {"band_gap_eV": 2.82, "gap_type": "indirect", "valence_top_at": "Γ", "conduction_bottom_at": "zone-boundary point k = (1, 0, −0.5)", "least_direct_gap_eV": 3.13, "least_direct_gap_at": "near k = (0.75, 0.25, 0.37)", "band_gap_with_spin_orbit_eV": 2.82}, "ground_state": {"method": "r²SCAN+rVV10", "program": "dft", "energy_above_hull_meV_per_atom": 0, "band_gap_eV": 1.58, "magnetic_order": "none"}, "notes_on_the_results": {"notes": ["Spin–orbit coupling doesn't change the gap in r²SCAN on this structure, and so is taken not to change HSE06's.", "The remaining notes are on the crystal's structure and ground state.", "The crystal's relaxation moved far from the starting structure.", "Learned potentials relaxed some other structures of this formula and put them higher, and DFT didn't calculate them, so one may still be lower."]}, "run_times": {"this_property": ["HSE06 single point with band energies (11 atoms, 64 k-points, bands at 3 k-points): 15 s on 16 vCPUs (AMD EPYC).", "r²SCAN single point, 2 runs (11 atoms): 8 s (64 k-points) and 20 s (288 k-points) on 4 vCPUs (AMD EPYC).", "r²SCAN single point with band energies (11 atoms, 64 k-points, bands at 137 k-points): 7 s on 16 vCPUs (AMD EPYC).", "r²SCAN single point with band energies (11 atoms, 64 k-points, bands at 21 k-points): 11 s on 4 vCPUs (AMD EPYC).", "r²SCAN+SOC single point with band energies (11 atoms, 64 k-points, with a search for the band edges over many further k-points): 9 s on 16 vCPUs (AMD EPYC).", "Together these used 11 vCPU-minutes.", "Of these, the runs added for a study of the band edges with spin–orbit coupling (methods run: r²SCAN, r²SCAN+SOC) used 6.9 vCPU-minutes.", "A calculation may also rest on runs that weren't added for it."]}}